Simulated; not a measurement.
{"formula": "Sc2MgZrC", "space_group": "P4/mmm", "property": "plasma frequency and Fermi velocity", "method": {"name": "r²SCAN", "program": "The DFT code and BoltzTraP2 26.3.1", "known_error": "In our tests on 28 metals, its plasma frequencies missed the measured ones by 13% in the median and were mostly too high, most of all in the magnets Fe and FeSn, at 1.7 and 2.6 times the measured."}, "notes": ["BoltzTraP2 interpolated the bands from 484 irreducible k-points. The sums over the Fermi surface are at 300 K, without spin–orbit coupling. The plasma frequency is Drude's, unscreened. All electrons are taken to have one mean free path λ, which isn't calculated. Correlations that make electrons heavier are left out."], "values": {"plasma_frequency_eV": 2.12, "rms_fermi_velocity_1e5_m_per_s": 2.32, "resistivity_times_mean_free_path_1e-16_ohm_m2": 27.3, "lowest_plasma_frequency_eV": 2.05, "highest_plasma_frequency_eV": 2.26, "resistivity_times_mean_free_path_along_best_axis_1e-16_ohm_m2": 24.6, "resistivity_times_mean_free_path_along_worst_axis_1e-16_ohm_m2": 29.0}, "structure": {"cell": {"a": 4.583, "c": 4.633}, "sites": [["Sc", "2e", 0, 0.5, 0.5], ["Mg", "1a", 0, 0, 0], ["Zr", "1c", 0.5, 0.5, 0], ["C", "1d", 0.5, 0.5, 0.5]], "relaxed_in": "r²SCAN", "starting_structure": "a calculated one from the Alexandria database"}, "ground_state": {"method": "r²SCAN", "program": "dft", "energy_above_hull_meV_per_atom": 43, "magnetic_order": "none"}, "notes_on_the_results": {"notes": ["The plasma frequency is 2.05 eV in the ab plane and 2.26 along c, with a root mean square of 2.12. On their own k-mesh, these sums have 0.62 states per eV and atom at the Fermi level.", "The resistivity times λ is 29.0 × 10⁻¹⁶ Ω m² in the ab plane and 24.6 along c, with a harmonic mean of 27.3."]}, "run_times": {"this_property": ["r²SCAN single point with band energies, 4 runs (5 atoms, 432 k-points): from 11 s (bands at 80 k-points) to 15 s (bands at 320 k-points) on 4 vCPUs (AMD EPYC), summing to 53 s.", "r²SCAN single point with band energies (5 atoms, 432 k-points, bands at 484 k-points): 7 s on 16 vCPUs (AMD EPYC).", "BoltzTraP2, band interpolation and Boltzmann transport, 3 runs (5 atoms, 5 bands): from 4 s (80 irreducible k-points) to 5 s (484 irreducible k-points) on 4 vCPUs (AMD EPYC), summing to 13 s.", "Together these used 6.3 vCPU-minutes."]}}